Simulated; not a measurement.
{"guest": "F", "face": "CoSi₂(110)", "about": "F on the face and between the atoms under it. That bears on whether it gathers at the face of a growing film of CoSi2, or is buried in it. The face was cut from the crystal with a = 5.35 Å, with Co and Si outermost.", "coverage": "1 F atom in the cell, or 1.2 on each nm²", "method": "Plane-wave PAW DFT in VASP 6.6.1, with its usual datasets at 450 eV. rev-vdW-DF2 made the structures, from the proposals of the learned potential PET-MAD. RPBE, BEEF-vdW and r²SCAN+rVV10 are single points on those, with all lengths scaled to each one's own lattice. The face is an ideal one, in a small cell with no other defect, and energies are electronic unless they say otherwise. The slab is Co24Si48, 9.5 Å thick with its lowest 24 atoms held, in a cell of 0.81 nm² by 23 Å. Its k-mesh is 2×2 shifted for structures and 4×4 shifted for energies, which are extrapolated from a Gaussian smearing of 0.2 eV, and have a dipole correction. The slab's runs have no spin, and each state was tested for a magnet from one start in rev-vdW-DF2. Against rev-vdW-DF2's, lengths are +0.7% in RPBE, +0.2% in BEEF-vdW, -0.7% in r²SCAN+rVV10. A depth is measured from the surface that a ball of radius 4 Å traces as it rolls over the film's nuclei. An atom is on the face where that is negative, shallow down to 2.15 Å, and deep from there to 4.3 Å.", "search": "PET-MAD relaxed 191 starts of the atom, on the face and under it, and found 20 minima that leave the other atoms on their sites. DFT relaxed the lowest few of each zone, and also started in up to three shallow holes where PET-MAD has no minimum. A zone's state is the lowest that ended there. Any structure in which whole planes of the film had slid was set aside, even if lower, since these values are for the unfaulted film. PET-MAD then tried 96 bands between near minima, and 48 pushes of the atom. A top is the highest saddle that DFT converged on the lowest route that was found between two states, and was followed down on both sides. A route may begin at any site on the face whose depth is less than −0.8 Å, since moves along the face are taken to be easier. A lower state or route may exist, and a hop this near the face needn't have the bulk's barrier. Last, as a test, each buried state with a film atom over 0.6 Å off its clean site was shaken at random, by about 0.08 Å an atom, and relaxed again. One such shake can miss an unstable state.", "known_errors": ["Our check against measurements, mostly quoted ones, had only lone atoms in pure metals, with no halogen and only two on a lattice site. It added the interstitials' zero-point energies. For the deepest H's energy against the enthalpy of solution in the bulk, in 14 cases (H), rev-vdW-DF2 was off by a mean 0.11 eV (24% of their mean size), and by 21% in the changes between them, which met our mark. The first figure is 42% in RPBE, 52% in BEEF-vdW and 23% in r²SCAN+rVV10. For the face's state against the deepest, beside the enthalpy of segregation, in 15 cases (C, S, Si and H), rev-vdW-DF2 was off by a mean 0.29 eV (23% of their mean size), and by 56% in the changes between them, which missed our mark. The first figure is 25% in RPBE, 25% in BEEF-vdW and 30% in r²SCAN+rVV10. Those on a lattice site were off by 0.70 eV (50%) and 0.75 eV (79%), against measurements that we had marked beforehand as weak.", "For the barriers against measured ones, most of which are of diffusion in the bulk and were set beside the inner hop's, in 15 cases (C, H, N and O), rev-vdW-DF2 was off by a mean 0.24 eV (18% of their mean size), and by 34% in the changes between them, which missed our mark. The first figure is 17% in RPBE, 19% in BEEF-vdW and 19% in r²SCAN+rVV10.", "In random samples, the differences between a case's states and tops moved by a mean 0.01 eV (1% of their mean size) and at most 0.10 eV, in 174 cases, with two more k-points each way in rev-vdW-DF2. Lone atoms' formation energies then moved by a mean 0.01 eV (1% of their mean size) and at most 0.14 eV, in 171 cases. The Bader charges' grid wasn't tested.", "Our DFT code, a second code with its own datasets, differed on the energies between states and tops by a mean 0.02 eV (1% of their mean size) and at most 0.14 eV, in 122 cases, and in r²SCAN+rVV10 by a mean 0.02 eV (1% of their mean size) and at most 0.15 eV, in 122 cases. It didn't repeat the formation energies.", "On lattice sites, a larger slab moved those differences in rev-vdW-DF2 by a mean 0.11 eV (13% of their mean size) and at most 0.53 eV, in 18 cases, and the formation energies by a mean 0.09 eV (5% of their mean size) and at most 0.59 eV, in 20 cases.", "Between the atoms, a larger slab moved those differences in rev-vdW-DF2 by a mean 0.08 eV (4% of their mean size) and at most 0.37 eV, in 9 cases, and the formation energies by a mean 0.05 eV (4% of their mean size) and at most 0.20 eV, in 9 cases.", "With three times the starts, on the same potential, 1 of 119 states and 1 of 15 tops were new or over 0.05 eV lower."], "states": {"on the face": {"formation_energy_eV": {"from": "HF less ½ H2, in the gas", "rev-vdW-DF2": -1.2, "RPBE": -1.0, "BEEF-vdW": -1.2, "r²SCAN+rVV10": -1.3, "range": "0.30 eV, 26% of their mean size", "signs": "agree"}, "in_rev-vdW-DF2": {"depth_Å": -1.66, "height_over_the_clean_face's_outermost_atoms_Å": 1.54, "nearest_neighbours_Å": {"Si": [1.66]}, "bader_charge_e": -0.86, "largest_move_of_a_film_atom_Å": 0.16, "strain_energy_of_the_film_without_its_guests_on_the_structures_mesh_eV": 0.12, "wavenumbers_cm-1": "100 120 561", "it_and_its_neighbours_Å": "F 0.00 0.00 1.54; Si -0.38 -0.54 0.01"}}, "shallow": {"formation_energy_eV": {"from": "HF less ½ H2, in the gas", "rev-vdW-DF2": 2.78, "RPBE": 3.21, "BEEF-vdW": 2.95, "r²SCAN+rVV10": 3.02, "range": "0.43 eV, 14% of their mean size", "signs": "agree"}, "energy_over_that_on_the_face_eV": {"rev-vdW-DF2": 3.98, "RPBE": 4.21, "BEEF-vdW": 4.14, "r²SCAN+rVV10": 4.32, "range": "0.34 eV, 8% of their mean size", "signs": "agree"}, "in_rev-vdW-DF2": {"depth_Å": 1.11, "height_over_the_clean_face's_outermost_atoms_Å": -1.88, "nearest_neighbours_Å": {"Si": [1.83, 1.83], "Co": [1.92]}, "bader_charge_e": -0.94, "largest_move_of_a_film_atom_Å": 0.61, "strain_energy_of_the_film_without_its_guests_on_the_structures_mesh_eV": 2.51, "wavenumbers_cm-1": "162 354 496", "it_and_its_neighbours_Å": "F 0.00 0.00 -1.88; Si 0.25 1.81 -1.85; Si -1.63 -0.84 -1.85; Co 1.56 -1.11 -1.85"}}, "deep": {"formation_energy_eV": {"from": "HF less ½ H2, in the gas", "rev-vdW-DF2": 2.38, "RPBE": 2.78, "BEEF-vdW": 2.52, "r²SCAN+rVV10": 2.53, "range": "0.40 eV, 16% of their mean size", "signs": "agree"}, "energy_over_that_on_the_face_eV": {"rev-vdW-DF2": 3.58, "RPBE": 3.78, "BEEF-vdW": 3.72, "r²SCAN+rVV10": 3.83, "range": "0.25 eV, 7% of their mean size", "signs": "agree"}, "in_rev-vdW-DF2": {"depth_Å": 2.24, "height_over_the_clean_face's_outermost_atoms_Å": -2.15, "nearest_neighbours_Å": {"Si": [1.83, 1.83], "Co": [1.93]}, "bader_charge_e": -0.94, "largest_move_of_a_film_atom_Å": 0.74, "strain_energy_of_the_film_without_its_guests_on_the_structures_mesh_eV": 2.22, "wavenumbers_cm-1": "144 329 490", "it_and_its_neighbours_Å": "F 0.00 0.00 -2.15; Si 0.89 1.26 -1.17; Si -0.89 -1.27 -1.17; Co 0.00 0.00 -4.08"}}}, "barriers": {"rates": "By transition-state theory for one atom, at kT/h over the highest in free energy of the top and the two states, with no tunnelling or count of equivalent paths. Only that atom vibrates, harmonically and as in rev-vdW-DF2, with modes under 50 cm⁻¹ raised to that. At a top it has the two modes across its own motion.", "°C": [200, 300, 400], "from the face to the shallow state": {"route": "PET-MAD's route has 1 saddle. DFT tried the tops of 3 routes.", "inward": {"barrier_eV": {"rev-vdW-DF2": 4.21, "RPBE": 4.43, "BEEF-vdW": 4.34, "r²SCAN+rVV10": 4.56, "range": "0.35 eV, 8% of their mean size"}, "rev-vdW-DF2_zero_point_change_to_the_top_eV": 0.0, "rev-vdW-DF2_prefactor_at_300_°C_per_s": "1.5e+12", "log10_rate_constant_per_s": {"rev-vdW-DF2": [-32.7, -24.8, -19.3], "RPBE": [-35.0, -26.8, -21.0], "BEEF-vdW": [-34.1, -26.0, -20.3], "r²SCAN+rVV10": [-36.4, -27.9, -22.0], "range": [3.7, 3.1, 2.7]}}, "outward": {"barrier_eV": {"rev-vdW-DF2": 0.24, "RPBE": 0.22, "BEEF-vdW": 0.2, "r²SCAN+rVV10": 0.24, "range": "0.04 eV, 18% of their mean size"}, "rev-vdW-DF2_zero_point_change_to_the_top_eV": -0.02, "rev-vdW-DF2_prefactor_at_300_°C_per_s": "5.0e+12", "log10_rate_constant_per_s": {"rev-vdW-DF2": [10.3, 10.8, 11.1], "RPBE": [10.5, 10.9, 11.2], "BEEF-vdW": [10.7, 11.1, 11.3], "r²SCAN+rVV10": [10.3, 10.7, 11.0], "range": [0.4, 0.4, 0.3]}}, "top_in_rev-vdW-DF2": {"depth_Å": 0.83, "height_over_the_clean_face's_outermost_atoms_Å": -1.29, "nearest_neighbours_Å": {"Si": [1.77, 2.06], "Co": [1.91]}, "bader_charge_e": -0.92, "largest_move_of_a_film_atom_Å": 0.84, "strain_energy_of_the_film_without_its_guests_on_the_structures_mesh_eV": 2.79, "wavenumbers_cm-1": "253 505", "it_and_its_neighbours_Å": "F 0.00 0.00 -1.29; Si -1.64 -0.50 -1.74; Co 1.65 -0.80 -1.82; Si 0.42 1.94 -1.82"}, "minima_on_its_two_sides_in_rev-vdW-DF2": {"outer": {"is": "on the face", "depth_Å": -1.66, "eV_against_the_top_on_the_structures_mesh": -4.31}, "inner": {"is": "shallow", "depth_Å": 1.09, "eV_against_the_top_on_the_structures_mesh": -0.25}}}, "from the shallow state to the deep state": {"route": "PET-MAD's route has 1 saddle. DFT tried the tops of 3 routes.", "inward": {"no_single_barrier_or_rate": "In rev-vdW-DF2 on the structures' mesh, the route passes a minimum 4.07 eV under this state, at a depth of -1.7 Å, from which it has to climb 3.54 eV. That minimum would hold the atom, and the top's height wouldn't give the time that this way takes.", "top_over_this_state_eV": {"rev-vdW-DF2": 0.24, "RPBE": 0.22, "BEEF-vdW": 0.2, "r²SCAN+rVV10": 0.24, "range": "0.04 eV, 18% of their mean size"}}, "outward": {"no_single_barrier_or_rate": "In rev-vdW-DF2 on the structures' mesh, the route passes a minimum 3.54 eV under this state, at a depth of -1.7 Å, from which it has to climb 4.32 eV. That minimum would hold the atom, and the top's height wouldn't give the time that this way takes.", "top_over_this_state_eV": {"rev-vdW-DF2": 0.63, "RPBE": 0.65, "BEEF-vdW": 0.63, "r²SCAN+rVV10": 0.73, "range": "0.10 eV, 15% of their mean size"}}, "top_in_rev-vdW-DF2": {"depth_Å": 0.83, "height_over_the_clean_face's_outermost_atoms_Å": -1.29, "nearest_neighbours_Å": {"Si": [1.77, 2.06], "Co": [1.91]}, "bader_charge_e": -0.92, "largest_move_of_a_film_atom_Å": 0.84, "strain_energy_of_the_film_without_its_guests_on_the_structures_mesh_eV": 2.79, "wavenumbers_cm-1": "253 505", "it_and_its_neighbours_Å": "F 0.00 0.00 -1.29; Si -1.64 -0.50 -1.74; Co 1.65 -0.80 -1.82; Si 0.42 1.94 -1.82"}, "minima_on_its_two_sides_in_rev-vdW-DF2": {"outer": {"is": "shallow", "depth_Å": 1.09, "eV_against_the_top_on_the_structures_mesh": -0.25}, "inner": {"is": "on the face", "depth_Å": -1.66, "eV_against_the_top_on_the_structures_mesh": -4.31}}}}, "run_times": ["rev-vdW-DF2 single points on a crystal at several volumes in VASP (3 atoms): 390 s on 16 vCPUs (AMD EPYC).", "RPBE single points on a crystal at several volumes in VASP (3 atoms): 37 s on 16 vCPUs (AMD EPYC).", "BEEF-vdW single points on a crystal at several volumes in VASP (3 atoms): 445 s on 16 vCPUs (AMD EPYC).", "r²SCAN+rVV10 single points on a crystal at several volumes in VASP (3 atoms): 148 s on 16 vCPUs (AMD EPYC).", "a search with the learned potential PET-MAD, 6 runs (72 to 73 atoms): 24 to 5,093 s each on 16 vCPUs (AMD EPYC, Intel Xeon).", "rev-vdW-DF2 relaxation of a slab in VASP, with the learned potential PET-MAD choosing the steps, 14 runs (72 to 73 atoms): 292 to 1,016 s each on 16 vCPUs (AMD EPYC, Intel Xeon).", "rev-vdW-DF2 single point on a slab in VASP, with Bader's charges by critic2, 7 runs (72 to 73 atoms): 447 to 693 s each on 16 vCPUs (AMD EPYC, Intel Xeon).", "RPBE, BEEF-vdW and r²SCAN+rVV10 single points on a slab in VASP, 6 runs (72 to 73 atoms): 2,186 to 4,342 s each on 16 vCPUs (AMD EPYC, Intel Xeon).", "rev-vdW-DF2 test for spin in VASP (72 atoms): 1,066 s on 16 vCPUs (AMD EPYC).", "rev-vdW-DF2 test for spin, force constants of a guest, and single point without it in VASP, 5 runs (73 atoms): 859 to 1,610 s each on 16 vCPUs (AMD EPYC, Intel Xeon).", "rev-vdW-DF2 search for a saddle in VASP, with the learned potential PET-MAD choosing the steps, 11 runs (73 atoms): 687 to 1,542 s each on 16 vCPUs (AMD EPYC, Intel Xeon).", "rev-vdW-DF2 relaxations from a saddle's two sides in VASP, with the learned potential PET-MAD choosing the steps, 4 runs (73 atoms): 1,421 to 3,007 s each on 16 vCPUs (AMD EPYC).", "rev-vdW-DF2 band between two minima in VASP, with the learned potential PET-MAD choosing the steps (73 atoms): 1,409 s on 32 vCPUs (AMD EPYC).", "rev-vdW-DF2 relaxation of a molecule, and its single points in four functionals, in VASP, 2 runs (2 atoms): 132 to 278 s each on 16 vCPUs (AMD EPYC, Intel Xeon)."]}